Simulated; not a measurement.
{"formula": "RbCuO2", "space_group": "Cmcm", "property": "band gap", "method": {"name": "HSE06, without phonons or spin–orbit coupling, but for the values that name the coupling", "program": "dft", "known_error": "In our one test on a compound with trivalent Cu, Ag or Au, the mixed-valent AgO, HSE06's gap was a few tenths of an eV narrower than the measured one, though it often overstates other metals' gaps between d levels."}, "notes": ["If this gap lies between the filled and the empty d levels of Cu, HSE06 may overstate it, since in pyrite it sets such levels over 1 eV farther apart than GW does (Zhang and Jiang, 2021, Front. Chem. 9, 747972).", "HSE06's band edges were sought on its k-mesh, at points where the ground state's bands lie at or near their edges, and where its own levels pointed to a narrower gap. So a place that symmetry doesn't fix is usually taken from those bands, and is only rough.", "Coordinates of k are in the reciprocal axes of the conventional cell."], "values": {"band_gap_eV": 3.02, "gap_type": "indirect", "valence_top_at": "near k = (0.4, 0, 0)", "conduction_bottom_at": "zone-boundary point k = (0, 1, 0.5)", "least_direct_gap_eV": 3.42, "least_direct_gap_at": "near k = (0, 0.67, 0.4)", "band_gap_with_spin_orbit_eV": 3.02}, "structure": {"cell": {"a": 4.84, "b": 11.878, "c": 5.407}, "sites": [["Rb", "4c", 0, 0.1915, 0.25], ["Cu", "4c", 0, 0.498, 0.25], ["O", "8f", 0, 0.3976, -0.0038]], "relaxed_in": "r²SCAN", "starting_structure": "a measured one from the Crystallography Open Database"}, "ground_state": {"method": "r²SCAN", "program": "dft", "energy_above_hull_meV_per_atom": 0, "band_gap_eV": 1.32, "magnetic_order": "none"}, "notes_on_the_results": {"notes": ["Spin–orbit coupling doesn't change the gap in r²SCAN on this structure, and so is taken not to change HSE06's.", "In hindsight, the test on AgO probably shows no error of HSE06's."]}, "run_times": {"this_property": ["HSE06 single point with band energies (8 atoms, 135 k-points, bands at 8 k-points): 26 s on 16 vCPUs (AMD EPYC).", "r²SCAN+SOC single point with band energies (8 atoms, 72 k-points, with a search for the band edges over many further k-points): 10 s on 16 vCPUs (AMD EPYC).", "Together these used 9.6 vCPU-minutes.", "Of these, the runs added for a study of the band edges with spin–orbit coupling (methods run: r²SCAN+SOC) used 2.7 vCPU-minutes.", "A calculation may also rest on runs that weren't added for it."]}}